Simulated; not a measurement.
{"formula": "NaRuO3", "space_group": "R-3", "property": "Bader charges", "method": {"name": "r²SCAN, with Bader's analysis of the density", "program": "our DFT code", "known_error": "In our tests on over 100 crystals, our DFT code's and VASP's mean charges of an element differed by 0.01 e in the median, and by about 0.3 e at most, in perchlorates, where our DFT code's match a calculation with all the electrons."}, "notes": ["A Bader charge is not an oxidation state: in a salt it's usually smaller, and in an alloy it also counts how the atoms share the space.", "Our own script averages the atoms' charges, and gives any maximum of the density on a bond between two like atoms of a non-metal or metalloid to those atoms.", "The remaining notes are on the crystal's structure and ground state.", "r²SCAN can choose the wrong magnetic order, or give one to a crystal that really has none."], "caution": "The crystal's structure or ground state is in some doubt; see the notes after the results.", "structure": {"cell": {"a": 5.243, "c": 15.451}, "sites": [["Na", "6c", 0, 0, 0.1393], ["Ru", "6c", 0, 0, 0.3376], ["O", "18f", 0.0077, 0.3874, 0.9313]], "relaxed_in": "r²SCAN", "starting_structure": "a calculated one from the Open Quantum Materials Database"}, "values": {"mean_charges_e": {"Na": 0.89, "Ru": 2.11, "O": -1.0}, "mean_basin_volumes_Å3": {"Na": 8.2, "Ru": 10.1, "O": 14.3}}, "ground_state": {"method": "r²SCAN", "program": "our DFT code", "energy_above_hull_meV_per_atom": 0, "magnetic_order": "antiferromagnetic"}, "notes_on_the_results": {"notes": ["The remaining notes are on the crystal's structure and ground state.", "Without a U, the gap in r²SCAN of a compound with moments on an open d shell can be several times too narrow.", "The ground state leaves out spin–orbit coupling, which is strong on Ru, and can change or remove the moments, and with them the order and any gap."]}, "run_times": {"this_property": ["Our DFT code, r²SCAN single point with Bader charges (20 atoms, 196 k-points, spin-polarised): 15 s on 16 vCPUs (AMD EPYC)."]}}